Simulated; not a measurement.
{"material": "amorphous Ge₂₇Sb₂₅S₂₄Se₂₄", "family": "selector and phase-change alloys", "design": {"base": "Ge", "second": "Sb", "second_percent": 25, "third": "S", "third_percent": 24, "fourth": "Se", "fourth_percent": 24}, "nominal_atomic_percent": {"Ge": 27.0, "S": 24.0, "Sb": 25.0, "Se": 24.0}, "method": "A learned potential (a NEP) cooled 6 melts of about 100 atoms (starting temperature 1200 K) at 0.7 K/ps, under 0.3 GPa, and another, PET-MAD, annealed them. r²SCAN+rVV10 then relaxed each glass's atoms and volume at 0 K. The melts were cooled under a load, which was chosen to bring six trial glasses near their measured densities. So fast a quench leaves more disorder than a real glass has, and the composition may really crystallise or unmix. VASP then calculated the cells in r²SCAN+rVV10 at one k-point, without spin. A cell counts as relaxed if no force is over 0.15 eV/Å. A learned potential proposes how the ions follow a strain or a field, and directions in which it slides are pinned. That can leave one cell's modulus a fifth too high. The moduli are Voigt's averages, an upper bound. Neighbours are counted within 0.4 Å of the sum of their covalent radii but not across four-membered rings, and their means are over the atoms. The mean bond length averages each kind of bond's median. The formation energy is from the elements' crystals and molecules, whose runs had their own cutoff and k-meshes, with no correction. The electrons' responses are plain r²SCAN's. The spectrum is of independent electrons on a finer mesh, with the empty bands raised by HSE06's shift. Tauc's line is fitted where α is 100,000 to 400,000 per cm. The index is at 1550 nm, from that spectrum alone. The index leaves out the defects' absorption, below the Tauc gap or under 0.25 eV in r²SCAN. A nearly gapless cell's index can be a fifth from the others'.", "check_against_measurements": {"summary": "Against measurements on chalcogenide films and glasses, this method's mean error, and its root-mean-square error in a change, were: density 3% low and 4% (32 cases, and 1 with no value); Young's modulus 14% low and 20% (32 cases); index 7% high and 11% (18 cases); dielectric constant κ 4% high and 24% (8 cases, and 2 with no value); Tauc gap 22% low and 29% (27 cases). Over amorphous materials of all sorts, they were 1% high and 2% for 50 bond lengths, and 1% high and 13% for 53 coordination numbers. Between like materials the Tauc gap did no better than predicting no change. There were too few cases to judge dielectric constant κ. No formation energy or thermal conductivity was compared.", "properties": {"density": {"bar": "met", "least_change_taken_as_resolved": "10%"}, "Young's modulus": {"bar": "missed, with an error in a change of 20%, against a bar of 13% and 44% for predicting no change", "least_change_taken_as_resolved": "22%"}, "refractive index": {"bar": "missed, with an error in a change of 11%, against a bar of 3.5% and 22% for predicting no change", "least_change_taken_as_resolved": "13%"}, "mean bond length": {"bar": "missed, with an error in a change of 2.7% among films, against a bar of 2% and 22% for predicting no change", "least_change_taken_as_resolved": "4%"}, "mean coordination number": {"bar": "missed, with an error in a change of 13% (15% among films), against a bar of 10% and 69% for predicting no change", "least_change_taken_as_resolved": "17%"}}, "failed": {"Tauc gap, between like materials": "an error in a change of 29%, against a bar of 9% and 24% for predicting no change"}}, "remarks": ["Tauc's line is fitted to the cells' mean r²SCAN spectrum of independent electrons, raised by that much, where α is 100,000 to 400,000 cm⁻¹."], "density_g_per_cm3": {"mean": 4.549, "standard_error": 0.029, "cells": 6}, "youngs_modulus_gpa": {"mean": 26.458, "standard_error": 0.812, "cells": 6}, "refractive_index": {"mean": 3.416, "standard_error": 0.053, "cells": 4}, "static_dielectric_constant": {"mean": 20.284, "standard_error": 2.197, "cells": 4}, "tauc_gap_ev": {"mean": 0.935, "standard_error": 0.031, "cells": 4}, "mean_coordination": {"mean": 2.827, "standard_error": 0.007, "cells": 6}, "mean_bond_length_angstrom": {"mean": 2.507, "standard_error": 0.003, "cells": 6}, "formation_energy_ev_per_atom": {"mean": -0.131, "standard_error": 0.003, "cells": 6}, "reuss_lower_bound_on_youngs_modulus_gpa": 24.372, "neighbours": {"Ge": {"Ge": {"number": 0.383, "median_distance_angstrom": 2.507}, "S": {"number": 1.37, "median_distance_angstrom": 2.283}, "Sb": {"number": 0.593, "median_distance_angstrom": 2.714}, "Se": {"number": 1.309, "median_distance_angstrom": 2.417}}, "S": {"Ge": {"number": 1.542, "median_distance_angstrom": 2.283}, "Sb": {"number": 0.632, "median_distance_angstrom": 2.486}}, "Sb": {"Ge": {"number": 0.64, "median_distance_angstrom": 2.714}, "S": {"number": 0.607, "median_distance_angstrom": 2.486}, "Sb": {"number": 1.187, "median_distance_angstrom": 2.905}, "Se": {"number": 0.713, "median_distance_angstrom": 2.648}}, "Se": {"Ge": {"number": 1.472, "median_distance_angstrom": 2.417}, "Sb": {"number": 0.743, "median_distance_angstrom": 2.648}}}, "spectrum": {"note": "Near and below the gap it includes the defect states that so fast a quench leaves.", "photon_energy_ev": [0.4, 0.9, 1.4, 1.9, 2.4, 2.9, 3.4, 3.9], "epsilon_2": [0.0, 0.183, 3.106, 5.834, 8.47, 9.836, 10.803, 11.217]}, "notes_on_the_results": {"remarks": ["HSE06's highest filled and lowest empty levels at Γ, which may be a defect's, lie 1.12, 1.06, 1.09, 0.92 eV apart in the cells. It puts the six levels on each side of the gap 0.37 eV further apart, on average, than r²SCAN does.", "The cells' own indices are 3.393, 3.366, 3.333, 3.568, and those cells' mean density is 4.538 g/cm³."]}, "run_times": ["melt and quench on a learned NEP in LAMMPS, and an anneal on PET-MAD-S 1.6, 6 runs (96 to 104 atoms): 989 to 1,549 s each on 4 vCPUs (AMD EPYC).", "r²SCAN+rVV10 relaxation in VASP, 6 runs (96 to 104 atoms): 461 to 2,947 s each on 16 vCPUs (AMD EPYC, Intel Xeon).", "r²SCAN response to a field in VASP, 4 runs (96 to 104 atoms): 1,153 to 3,457 s each on 16 vCPUs (AMD EPYC, Intel Xeon).", "r²SCAN+rVV10 force constants in VASP, 4 runs (96 to 104 atoms): 449 to 819 s each on 16 vCPUs (AMD EPYC, Intel Xeon).", "r²SCAN+rVV10 elastic constants in VASP, 6 runs (96 to 104 atoms): 638 to 1,421 s each on 16 vCPUs (AMD EPYC, Intel Xeon).", "HSE06 levels in VASP, 4 runs (96 to 104 atoms): 177 to 248 s each on 16 vCPUs (AMD EPYC, Intel Xeon).", "r²SCAN optical spectrum in VASP, 4 runs (96 to 104 atoms): 375 to 641 s each on 16 vCPUs (AMD EPYC, Intel Xeon)."]}